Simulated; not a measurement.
{"formula": "C8H16HgMnN12S8", "space_group": "I-4", "property": "magnetocrystalline anisotropy and orbital moments", "method": {"name": "r²SCAN with spin–orbit coupling, in the projected form, by second variation", "program": "dft", "known_error": "On insulators with first-row d³ or high-spin d⁵ ions in our tests, it missed the measured anisotropy by up to 0.35 meV per magnetic atom. On eight of those in the DFT code, second variation missed by up to 0.13 meV, which was half of that crystal's measured value, and gave the wrong sign for one with a tiny anisotropy. r²SCAN has no unique form for spins that can tilt. On 60 random magnets with small cells, in the DFT code but with older PAW data and coarser k-meshes, the spin–orbit part in its multicollinear form, which we trust less, differed from the projected form's by a median of 21%, and had the other sign for 6. In the projected form, second variation came within 10% of self-consistent runs for 56 of the 58 of those that had both."}, "notes": ["These values belong to the calculated collinear order, which may well not be the real one, and another order would have others.", "With so heavy an element, second variation can be a third off a self-consistent result.", "The anisotropy is for 0 K, and includes the dipolar energy.", "The remaining notes are on the crystal's structure and ground state.", "Without a U, the gap in r²SCAN+rVV10 of a compound with moments on an open d shell can be several times too narrow.", "r²SCAN+rVV10 can choose the wrong magnetic order, or give one to a crystal that really has none."], "caution": "Some of these results are doubtful; see the notes after them.", "structure": {"cell": {"a": 17.358, "c": 3.995}, "sites": [["Hg", "2a", 0, 0, 0], ["Mn", "2c", 0, 0.5, 0.25], ["C", "8g", 0.0468, 0.1974, 0.1947], ["C", "8g", 0.0992, 0.6289, 0.8678], ["N", "8g", 0.0275, 0.27, 0.2544], ["N", "8g", 0.0647, 0.5791, 1.0011], ["N", "8g", 0.1125, 0.1822, 0.041], ["H", "8g", 0.0237, 0.7179, 0.3643], ["H", "8g", 0.0626, 0.3142, 0.1908], ["H", "8g", 0.1279, 0.1272, -0.0133], ["H", "8g", 0.1456, 0.2261, -0.0472], ["S", "8g", 0.0148, 0.8732, 0.3417], ["S", "8g", 0.1458, 0.6983, 0.6894]], "relaxed_in": "r²SCAN+rVV10", "starting_structure": "a measured one from the Crystallography Open Database"}, "values": {"anisotropy_constant_MJ_per_m3": 0.01, "anisotropy_energy_meV_per_magnetic_atom": 0.038, "easy_axis": "c", "direction_is_clear_of_the_known_error": false, "spin_magnetisation_T": 0.1}, "ground_state": {"method": "r²SCAN+rVV10", "program": "dft", "energy_above_hull_meV_per_atom": 87, "magnetic_order": "ferromagnetic", "kind_of_order_is_decided_in_this_method": false}, "notes_on_the_results": {"notes": ["Spin–orbit coupling is added to the collinear state by second variation. In r²SCAN the spin moments within atomic spheres are Mn 3.93 μB. Without spin–orbit coupling, and on a rough k-mesh, the gap is about 2.7 eV.", "The easy axis comes out as c. Spins at right angles to it, along a, cost 0.0384 meV per magnetic atom more, so K = 0.0102 MJ/m³, to within about 0.0001 from the k-points and their smearing. K is less than semilocal functionals usually miss by in an insulator, so which direction is easier isn't settled.", "In meV per magnetic atom, the energy along a less that along c is made of −0.018 from spin–orbit coupling in second variation and +0.056 from the dipolar fields between the atoms (without a sample's shape). Half the change in each element's spin–orbit energy is Hg +0.000, Mn −0.018, C −0.001, N +0.001, H +0.000, S +0.000. That splits what two elements cause together equally between them, and would add up to the first part if second order were exact.", "Orbital moments projected on orthogonalised (Löwdin) atomic orbitals are all under 0.002 μB.", "The anisotropy field 2|K|/M would be 0.265 T and the hardness 1.17, but no field, magnetic hardness or energy product is given as a value, since K's sign isn't settled.", "The dipolar part is summed over the spin density of the run without spin–orbit coupling. It leaves out each atom's field on itself, taking an atom to be all the points that lie nearest to it. With touching spheres as the atoms, it would be +0.069 meV per magnetic atom, in place of +0.056.", "In its projected form, r²SCAN sees the spin density only along the direction that is being tested, so a tilt of the spins away from that direction has no exchange field.", "The finest k-mesh has 192 points, with a smearing of 0.05 eV. The directions are compared by their free energies at that smearing. The PAW data and the cutoff, of 561 eV, are the defaults of the DFT code.", "The remaining notes are on the crystal's structure and ground state.", "Its volume ends 5% smaller than in the measured structure from which it began. The calculation leaves out thermal and zero-point expansion.", "The magnetic order is undecided, since the lowest states are too close to rank with confidence."]}, "run_times": {"this_property": ["r²SCAN single point (46 atoms, 24 k-points, spin-polarised): 17 s on 8 vCPUs (Intel Xeon).", "NumPy and SciPy, dipolar sum over the spin density: 36 s on 8 vCPUs (Intel Xeon).", "r²SCAN single point with force-theorem magnetic anisotropy, continued from the converged state, 2 runs (46 atoms, 24 k-points, spin-polarised): 36 s and 1.8 min (192-point k-mesh for the non-self-consistent bands) on 8 vCPUs (Intel Xeon).", "Together these used 26 vCPU-minutes."]}}